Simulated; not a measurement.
{"formula": "C10H18N2O8Zn", "space_group": "P2_1/c", "property": "band gap", "method": {"name": "HSE06, without phonons or spin–orbit coupling, but for the values that name the coupling", "program": "dft", "known_error": "In our tests on crystals other than halides to which it gave 4 to 6 eV, HSE06 missed 14 measured band gaps by 0.4 eV on average, nearly always too narrow, and 28 edges of absorption by as much, either way."}, "notes": ["Coordinates of k are in the reciprocal axes of the conventional cell."], "caution": "The crystal's structure or ground state is in some doubt; see the notes after the results.", "values": {"band_gap_eV": 4.6, "gap_type": "direct", "valence_top_at": "zone-boundary point k = (0.5, 0, 0)", "conduction_bottom_at": "zone-boundary point k = (0.5, 0, 0)", "least_direct_gap_eV": 4.6, "band_gap_with_spin_orbit_eV": 4.6}, "structure": {"cell": {"a": 8.327, "b": 11.795, "c": 7.905, "beta": 114.98}, "sites": [["N", "4e", 0.4272, 0.2171, 0.0264], ["H", "4e", 0.1146, 0.7065, 0.5533], ["H", "4e", 0.1226, 0.6594, 0.745], ["H", "4e", 0.162, 0.2411, 0.9423], ["H", "4e", 0.3265, 0.1233, 0.4184], ["H", "4e", 0.3104, 0.6843, 0.2906], ["H", "4e", 0.374, 0.6289, 0.5176], ["H", "4e", 0.4514, 0.563, 0.364], ["H", "4e", 0.4686, 0.6216, 0.8747], ["H", "4e", 0.5286, 0.1601, 0.4082], ["Zn", "2a", 0, 0, 0], ["C", "4e", 0.0077, 0.0352, 0.3829], ["C", "4e", 0.0345, 0.5785, 0.9665], ["C", "4e", 0.2677, 0.1774, -0.0042], ["C", "4e", 0.418, 0.6437, 0.4075], ["C", "4e", 0.4541, 0.1646, 0.4932], ["O", "4e", 0.0183, 0.0802, 0.2449], ["O", "4e", 0.0773, 0.6731, 0.9265], ["O", "4e", 0.1451, 0.6391, 0.6349], ["O", "4e", 0.239, 0.0771, 0.0234]], "relaxed_in": "r²SCAN+rVV10", "starting_structure": "a measured one from the Crystallography Open Database"}, "ground_state": {"method": "r²SCAN+rVV10", "program": "dft", "energy_above_hull_meV_per_atom": 180, "band_gap_eV": 3.38, "magnetic_order": "none"}, "notes_on_the_results": {"notes": ["Spin–orbit coupling doesn't change the gap in r²SCAN on this structure, and so is taken not to change HSE06's.", "The remaining notes are on the crystal's structure and ground state.", "The crystal's relaxation moved far from the starting structure.", "Its volume ends 5% smaller than in the measured structure from which it began. The calculation leaves out thermal and zero-point expansion."]}, "run_times": {"this_property": ["HSE06 single point with band energies (78 atoms, 10 k-points, bands at 6 k-points): 31 s on 32 vCPUs (AMD EPYC).", "r²SCAN single point, 2 runs (78 atoms): 8 s (20 k-points) and 20 s (60 k-points) on 16 vCPUs (AMD EPYC).", "r²SCAN single point with band energies, 2 runs (78 atoms, 20 k-points): 20 s (bands at 30 k-points) and 21 s (bands at 69 k-points) on 16 vCPUs (AMD EPYC).", "r²SCAN+SOC single point with band energies (78 atoms, 20 k-points, with a search for the band edges over many further k-points): 41 s on 16 vCPUs (AMD EPYC).", "Together these used 46 vCPU-minutes.", "Of these, the runs added for a study of the band edges with spin–orbit coupling (methods run: r²SCAN, r²SCAN+SOC) used 29 vCPU-minutes.", "A calculation may also rest on runs that weren't added for it."]}}